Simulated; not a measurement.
{"formula": "K4HgAs2", "space_group": "R-3m", "property": "vacancy", "of": {"defect": "K vacancy", "site": ["K", "6c", 0, 0, 0.3878], "charge": 0}, "method": {"name": "r²SCAN+rVV10 supercell, relaxed in a fixed cell", "program": "dft", "known_error": "In 25 pure metals the vacancy's energy was 0.3 eV from the measured one on average and up to 1.1 eV off, and five vacancies other than O's in compounds with a gap were 0.2 to 1.1 eV too low; no alloy or metallic compound was checked, and of magnetic compounds only two oxides, whose O vacancies were 0.3 and 0.9 eV too high."}, "notes": ["It is in a supercell of 63 atoms that repeats every 12.7 Å.", "In the compound the chemical potential of K is at most its element's, and wherever it is lower, the vacancy costs less by as much.", "This functional tends to spread holes that may really be localised, with a distortion and a deep level, and no starting structure was made to localise a single one.", "Only the neutral defect was calculated, though in a crystal with a gap a charged one may cost less.", "An element's sites are numbered in the order in which the structure lists them.", "The values leave out spin–orbit coupling.", "The remaining notes are on the crystal's structure and ground state.", "Without spin–orbit coupling, a narrow gap in r²SCAN+rVV10 of a compound of Sb, Te, Hg or Tl can be too wide as well as too narrow."], "structure": {"cell": {"a": 5.7, "c": 27.749}, "sites": [["K", "6c", 0, 0, 0.2073], ["K", "6c", 0, 0, 0.3878], ["Hg", "3a", 0, 0, 0], ["As", "6c", 0, 0, 0.0894]], "relaxed_in": "r²SCAN+rVV10", "starting_structure": "a measured one from the Crystallography Open Database"}, "values": {"formation_energy_with_its_atom_put_in_its_element_eV": 1.97, "the_same_with_no_atom_moved_eV": 2.2, "element_as": "bcc K (space group Im-3m)", "change_of_net_moment_muB": 0.9}, "ground_state": {"method": "r²SCAN+rVV10", "program": "dft", "energy_above_hull_meV_per_atom": 0, "magnetic_order": "none"}, "notes_on_the_results": {"notes": ["Of the sites that DFT relaxed, the cheapest is K2.", "Relaxing moves the nearest atoms: 3 As by 0.21 Å outwards on average; 3 Hg by 0.02 Å outwards on average; 3 K by 0.37 Å inwards on average.", "The crystal's gap in r²SCAN+rVV10 is 1.07 eV, and the vacancy leaves 1.0 holes in the valence band or near it.", "A learned potential (PET-OMat) gave DFT its first guesses, and found no other low minimum by pushing the atoms around this vacancy. From the undistorted crystal, DFT reached the same energy. Also relaxed: K1, 0.03 eV higher (its largest move is K's 0.47 Å)."]}, "run_times": {"this_property": ["The learned potential PET-OMat, relaxations of a supercell with a vacancy (62 atoms, 2 defect positions): 40 s on 16 vCPUs (Intel Xeon).", "r²SCAN+rVV10 relaxation in a fixed cell, 9 runs (4 k-points): from 43 s (62 atoms, 6 steps) to 1.9 min (62 atoms, 5 steps) on 16 vCPUs, summing to 10 min.", "r²SCAN+rVV10 single point, 13 runs: from 60 s (62 atoms, 4 k-points, spin-polarised) to 2.1 min (62 atoms, 8 k-points, spin-polarised) on 16 vCPUs (Intel Xeon), summing to 18 min.", "r²SCAN+rVV10 single point, 2 runs (7 atoms): 18 s (36 k-points) and 27 s (72 k-points) on 4 vCPUs (Intel Xeon).", "Together these used 7.8 vCPU-hours.", "Its runs, timed or not, include those on the perfect crystal, but not any shared ones behind its element's energy."]}}